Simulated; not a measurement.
{"formula": "CaBiO(CO3)F", "space_group": "Pcca", "property": "point defect", "of": {"defect": "O vacancy", "site": ["O", "4d", 0.25, 0, 0.0027]}, "method": {"name": "r²SCAN supercell at one k-point, searched from several starting structures in PBEsol, corrected for its size, and set against HSE06's band edges", "program": "VASP 6.6.1, with our DFT code for the band edges and the permittivity, and pydefect 0.10.1 for the correction", "known_error": "Seven anion vacancies' levels were 0.6 eV from measured ones on average; formation energies were 0.5 eV off for Schottky and Frenkel pairs, nearly all in halides, and a like calculation of neutral oxygen vacancies was 0.8 eV off."}, "notes": ["In such a compound of Bi, HSE06's gap may be too wide as well as too narrow, and the levels' depths err with it. The edges' error also passes into the formation energies of charged states, and of those with a shallow or localised carrier.", "The remaining notes are on the crystal's structure and ground state.", "With spin–orbit coupling a gap in r²SCAN is usually too narrow, so it needn't be nearer the real one than the gap without."], "caution": "Some of these results are doubtful; see the notes after them.", "structure": {"cell": {"a": 5.354, "b": 13.591, "c": 5.359}, "sites": [["Ca", "4c", 0, 0.4006, 0.25], ["Bi", "4c", 0, 0.0945, 0.25], ["C", "4c", 0, 0.7439, 0.25], ["O", "4c", 0, 0.8406, 0.25], ["O", "4d", 0.25, 0, 0.0027], ["O", "8f", 0.1482, 0.3007, 0.8973], ["F", "4e", 0.25, 0.5, 0.0125]], "relaxed_in": "r²SCAN", "starting_structure": "a measured one from the Crystallography Open Database"}, "values": {"host_band_gap_eV": 4.04, "stable_charges": [2, 0], "further_charges_may_be_stable": true, "transition_levels": [{"charges": "+2/0", "above_valence_band_eV": 2.94, "below_conduction_band_eV": 1.1}], "formation_energy_with_fermi_level_at_valence_band_top_eV": {"+2": -4.18, "+1": -0.87, "0": 1.69}, "formation_energy_with_fermi_level_in_mid_gap_eV": -0.14, "growth_for_these_energies": {"favours_the_defect": "most", "chemical_potentials_from_elements_at_0_K_eV": {"O": -2.34}, "in_equilibrium_with": ["elemental Bi", "elemental C", "solid CaF₂ from the Materials Project", "solid CaCO₃ from the Materials Project"]}, "opposite_growth": {"chemical_potentials_from_elements_at_0_K_eV": {"O": -1.1}, "in_equilibrium_with": ["O₂ gas at 1000 K and 1 bar"], "adds_to_formation_energy_eV": 1.24}, "capture_of_a_carrier": {"charge_before": 0, "captures": "hole", "zero_phonon_line_eV": 2.56, "relaxation_energy_eV": 1.39, "mean_phonon_energy_meV": 37, "huang_rhys_factor": null, "classical_barrier_to_nonradiative_capture_eV": 0.25, "emission_peak_if_radiative_eV": 1.17, "emission_width_at_300_K_eV": 0.68}}, "ground_state": {"method": "r²SCAN", "program": "our DFT code", "energy_above_hull_meV_per_atom": 0, "magnetic_order": "none"}, "notes_on_the_results": {"notes": ["The perfect crystal gains by a distortion that a defect or a carrier set off in another calculation, so it is probably unstable at 0 K, and these numbers are for the undistorted form.", "Charges from +2 to 0 were calculated, in a supercell of 128 atoms whose images lie 10.7 Å apart. There, at one mean-value k-point, away from Γ, VASP relaxed eight defect structures with PBEsol, and then, with r²SCAN, the best at each charge that the defect held. A relaxation stops, often at its first step in the second functional, once it is predicted to gain under 4 meV more in the first or 8 meV in the second, and that gain is counted. One that runs out of steps may have up to 50 meV left. The size correction (after Kumagai and Oba) uses a static permittivity taken as 11 to over 200 by axis. In our DFT code's perturbation theory with r²SCAN a polar vibration is imaginary, at 50i cm⁻¹, so the crystal has no static permittivity of its own, and that vibration is taken as real and very soft. Of three sites it is on the one that is lowest at a charge of +2, by 0.96 and 1.04 eV in PBEsol. Its other charges were started only there, and on another site its levels may differ.", "Aligned by the mean electrostatic potential, HSE06's valence-band top lies 0.87 eV below r²SCAN's, and its conduction-band bottom 0.23 eV above r²SCAN's, whose gap is 2.94 eV with the supercell's settings. These values leave out spin–orbit coupling, which narrows the ground state's gap by 0.42 eV. Unless it is said below, a deep level stays put while those edges move, so its depth changes by that edge's shift.", "The level (+2/0) takes more than one electron at once (negative U), and there the charge +1 lies 0.37 eV higher.", "At a charge of +2, its 4 nearest Bi (at first 2.29 Å away) move about 0.3 Å outwards, and its 4 nearest O (at first 2.68 Å away) move about 0.15 Å inwards. At a charge of 0, its 4 nearest Bi (at first 2.29 Å away) move by up to 0.3 Å outwards and 0.4 Å inwards, and its 4 nearest O (at first 2.68 Å away) move by under 0.05 Å on average.", "At a charge of 0 the defect can capture a hole from the valence-band top, which frees 2.56 eV. The atoms then move, by 10.5 amu^½ Å in mass-weighted distance, and give 1.39 eV to phonons, so the emission peaks at 1.17 eV. Of that relaxation, 0.45 eV is the correction for the cell's size, mostly for the ions' polarisation beyond it. The motion and its forces are only those within the cell. By the forces that set off that motion, the phonons' mean energy is 37 meV, and so the Huang–Rhys factor is 38. That makes the band 0.53 eV wide at half its height in the cold, and 0.68 eV at 300 K. The two states' parabolas cross 0.25 eV up, which is the classical barrier to capture without light. Any error in HSE06's gap passes into these energies. This capture is at the level (+1/0), 2.56 eV above the valence-band top and 1.48 eV below the conduction-band bottom. That isn't among the levels above, since the state at a charge of +1 misses being stable by 0.37 eV where it comes nearest. In that state, with one unpaired electron and 51% of the atoms' spin on one Bi, its 4 nearest Bi (at first 2.29 Å away) move by up to 0.3 Å outwards and 0.2 Å inwards, and its 4 nearest O (at first 2.68 Å away) move about 0.05 Å inwards. Stiff modes rule the phonons' mean energy, and far softer ones the atoms' motion, so that Huang–Rhys factor can't be trusted. In our tests in GaN, this method's emission peaks were 0.15 to 0.9 eV too low.", "No run was made at a negative charge, since the search stops where PBEsol shows no level of the defect's own for more electrons, so such a state isn't ruled out. Not every starting structure settled in the search for a distortion that traps an electron at a charge of +2, so a lower state at a charge of +1 may have been missed.", "These further numbers aren't settled. At a charge of +1 the search for a trapped electron found one that is bound by 0.96 eV, but its atoms hadn't come to rest. The distortion that traps the electron costs 1.62 eV, so that its light would peak at 1.46 eV.", "F₂ and O₂ are taken as no richer than at 1000 K and 1 bar, and all else is at 0 K. With the Fermi level less than 2.09 eV above the valence-band top its energy is below zero, so it would form until it had pushed the Fermi level back.", "The remaining notes are on the crystal's structure and ground state.", "Without spin–orbit coupling, a wide gap in r²SCAN of an oxide of Bi is typically within about 10% of the measured edge of absorption."]}, "run_times": {"this_property": ["Our DFT code, r²SCAN single point (32 atoms, 36 k-points): 18 s on 4 vCPUs (AMD EPYC).", "Our DFT code, r²SCAN single point (32 atoms, 100 k-points): 11 s on 16 vCPUs (AMD EPYC).", "Our DFT code, HSE06 single point with band energies (32 atoms, 36 k-points, bands at 1 k-point): 4.5 min on 16 vCPUs (AMD EPYC).", "Our DFT code, r²SCAN single point with band energies (32 atoms, 64 k-points, bands at 4 k-points): 11 s on 16 vCPUs (AMD EPYC).", "Our DFT code, r²SCAN DFPT Γ-point phonons, permittivity and Born charges with their ground state (32 atoms, 36 k-points, further k-points of its own for the field's response): 2.8 min on 16 vCPUs (AMD EPYC).", "pydefect, finite-size charge corrections, 16 runs: 2 to 44 s each on 4 vCPUs (AMD EPYC), summing to 3.0 min.", "Its runs, timed or not, include those on the perfect crystal, and any on an element, but not those behind its hull of competing phases."]}}